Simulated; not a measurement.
{"formula": "Zr6MnRu5", "space_group": "Immm", "property": "relaxed structure and formation energy", "method": {"name": "r²SCAN", "program": "dft", "known_error": "On alloys and other crystals with few anions or none in our tests, it missed measured formation enthalpies by 0.05 eV per atom and volumes by 1.5% on average. Its competing phases and elements may have used any of our builds. Put on one zero, their energies agreed within 0.13 meV per atom in nine of ten, but about one magnetic run in fifty ended in another state."}, "notes": ["A learned potential took the relaxation's first steps, and DFT finished it. No distortion of lower symmetry was looked for, except any that an order of spins or orbitals brings, so the crystal may be unstable against one.", "The hull is built from a list of measured and predicted phases of these elements, in the same method. Most of those were relaxed by a learned potential and then loosely by DFT, which in a few left the potential's cell as it was.", "In our tests the cohesive energies of 22 transition metals missed by 0.4 eV per atom on average, and a compound carries its elements' errors in proportion.", "The states at the Fermi level are averaged over about 0.1 eV.", "A label such as Zr1 counts that element's sites, in the structure's order.", "The formation energy is relative to ω-Zr (lower in r²SCAN than its usual form), antiferromagnetic δ-Mn (lower in r²SCAN than its usual form) and hcp Ru.", "Our list of phases has no other structure of this formula, so none was compared."], "values": {"formation_energy_eV_per_atom": -0.591, "energy_above_hull_meV_per_atom": 31, "cohesive_energy_eV_per_atom": 6.33, "band_gap_eV": 0.0, "states_at_fermi_level_per_eV_per_atom": 0.26, "unenhanced_sommerfeld_coefficient_mJ_per_K2_per_mol_of_atoms": 0.62, "density_g_per_cm3": 8.95, "volume_Å3_per_atom": 17.12, "magnetic_order": "none", "dimensions_of_bonding": 3, "is_polar": false, "nearest_neighbours_Å": {"Zr–Mn": 2.78, "Zr–Ru": 2.8}, "neighbours": {"Zr1": "2 Mn at 2.80 Å, 6 Ru (2 at 2.80 and 4 at 2.83 Å) and 6 Zr (1 at 3.20, 4 at 3.23 and 1 at 3.30 Å)", "Zr2": "1 Mn at 2.78 Å, 7 Ru at 2.80 to 2.84 Å and 6 Zr at 3.22 to 3.28 Å", "Mn": "8 Zr (4 at 2.78 and 4 at 2.80 Å) and 6 Ru at 3.25 Å", "Ru1": "8 Zr (4 at 2.80 and 4 at 2.83 Å), 2 Mn at 3.25 Å and 4 Ru at 3.25 Å", "Ru2": "8 Zr (2 at 2.80, 4 at 2.81 and 2 at 2.84 Å), 4 Ru (2 at 3.24 and 2 at 3.25 Å) and 2 Mn at 3.25 Å", "Ru3": "8 Zr (6 at 2.82 and 2 at 2.83 Å) and 6 Ru (2 at 3.24 and 4 at 3.25 Å)"}, "lowest_mixture_of_other_formulas": [{"formula": "ZrRu", "space_group": "Pm-3m", "share_of_atoms": 0.833, "formation_energy_eV_per_atom": -0.72, "structure_is_from": "the Materials Project"}, {"formula": "ZrMn2", "space_group": "P6_3/mmc", "share_of_atoms": 0.125, "formation_energy_eV_per_atom": -0.171, "structure_is_from": "the Materials Project"}, {"formula": "Zr", "share_of_atoms": 0.042}], "energy_above_that_mixture_meV_per_atom": 31}, "structure": {"cell": {"a": 4.592, "b": 6.496, "c": 13.771}, "sites": [["Zr", "4g", 0, 0.2461, 0], ["Zr", "8l", 0, 0.252, 0.3352], ["Mn", "2b", 0, 0.5, 0.5], ["Ru", "2c", 0.5, 0.5, 0], ["Ru", "4i", 0, 0, 0.1667], ["Ru", "4j", 0.5, 0, 0.3331]], "relaxed_in": "r²SCAN", "before_relaxation": {"source": "a calculated one from the Alexandria database", "space_group": "Immm", "cell": {"a": 4.613, "b": 6.528, "c": 13.854}, "sites": [["Zr", "4g", 0, 0.2459, 0], ["Zr", "8l", 0, 0.2521, 0.3353], ["Mn", "2b", 0, 0.5, 0.5], ["Ru", "2c", 0.5, 0.5, 0], ["Ru", "4i", 0, 0, 0.167], ["Ru", "4j", 0.5, 0, 0.3332]]}}, "notes_on_the_results": {"notes": ["The relaxed crystal is itself among the listed phases, one from Alexandria.", "No lower state came from starting with parallel or opposed spins."]}, "run_times": {"relaxation_and_ground_state": ["The learned potential PET-OMat, first guess at the structure, which DFT may not use (12 atoms): 10 s on 4 vCPUs (AMD EPYC).", "r²SCAN single point, 3 runs (12 atoms): from 15 s (48 k-points, spin-polarised) to 17 s (288 k-points, light settings) on 4 vCPUs (AMD EPYC), summing to 47 s.", "r²SCAN single point, 13 runs: from 8 s (12 atoms, 240 k-points, spin-polarised, light settings) to 73 s (24 atoms, 120 k-points, spin-polarised, light settings) on 16 vCPUs (AMD EPYC), summing to 6.1 min.", "r²SCAN relaxation, 4 runs (12 atoms): from 15 s (192 k-points, 4 steps) to 44 s (160 k-points, spin-polarised, 12 steps) on 16 vCPUs (AMD EPYC), summing to 1.9 min.", "r²SCAN single point with band energies (12 atoms, 240 k-points, bands at 194 k-points): 17 s on 16 vCPUs (AMD EPYC).", "Together these used 2.3 vCPU-hours."]}}